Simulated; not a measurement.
{"formula": "SrAg5Sn2", "space_group": "Immm", "property": "Bader charges", "method": {"name": "r²SCAN, with Bader's analysis of the density", "program": "our DFT code", "known_error": "In our tests on over 100 crystals, our DFT code's and VASP's mean charges of an element differed by 0.01 e in the median, and by about 0.3 e at most, in perchlorates, where our DFT code's match a calculation with all the electrons."}, "notes": ["Sites are numbered by element in the order of the structure's list, and are given only where an element's atoms differ by 0.05 e or more.", "A Bader charge is not an oxidation state: in a salt it's usually smaller, and in an alloy it also counts how the atoms share the space.", "Our own script averages the atoms' charges, and gives any maximum of the density on a bond between two like atoms of a non-metal or metalloid to those atoms.", "Electrons between the atoms, as in an electride, count as an atom's unless the density has a maximum there.", "The values leave out spin–orbit coupling."], "values": {"mean_charges_e": {"Sr": 1.43, "Ag": -0.27, "Sn": -0.04}, "charges_of_unlike_sites_e": {"Ag1": -0.18, "Ag2": -0.29}, "mean_basin_volumes_Å3": {"Sr": 21.0, "Ag": 22.3, "Sn": 25.7}}, "structure": {"cell": {"a": 4.45, "b": 7.722, "c": 10.69}, "sites": [["Sr", "2a", 0, 0, 0], ["Ag", "2d", 0.5, 0, 0.5], ["Ag", "8l", 0, 0.1802, 0.366], ["Sn", "4j", 0.5, 0, 0.2439]], "relaxed_in": "r²SCAN", "starting_structure": "a calculated one from the Alexandria database"}, "ground_state": {"method": "r²SCAN", "program": "our DFT code", "energy_above_hull_meV_per_atom": 86, "magnetic_order": "none"}, "run_times": {"this_property": ["Our DFT code, r²SCAN single point with Bader charges (8 atoms, 540 k-points): 30 s on 4 vCPUs (AMD EPYC)."]}}